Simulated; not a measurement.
{"formula": "Sr2TeF2", "space_group": "I4/mmm", "property": "point defect", "of": {"defect": "Li on Sr's site"}, "method": {"name": "r²SCAN supercell at one k-point, searched from several starting structures in PBEsol, corrected for its size, and set against HSE06's band edges", "program": "VASP 6.6.1, with our DFT code for the band edges and the permittivity, and pydefect 0.10.1 for the correction", "known_error": "Twenty-four acceptors' levels were 0.26 eV from measured ones on average, and mostly too deep; formation energies were 0.5 eV off for Schottky and Frenkel pairs, nearly all in halides, and a like calculation of neutral oxygen vacancies was 0.8 eV off."}, "notes": ["Charges from +1 to −1 were calculated, in a supercell of 60 atoms whose images lie 11.8 Å apart. There, at one mean-value k-point, away from Γ, VASP relaxed seven defect structures with PBEsol, and then, with r²SCAN, the best at each charge that the defect held. A relaxation stops, often at its first step in the second functional, once it is predicted to gain under 4 meV more in the first or 8 meV in the second, and that gain is counted. One that runs out of steps may have up to 50 meV left. The size correction (after Kumagai and Oba) uses a static permittivity of 10.7 to 11.8 by axis.", "The band edges are HSE06's, by our DFT code, 3.1 eV apart. Aligned by the mean electrostatic potential, HSE06's valence-band top lies 0.26 eV below r²SCAN's, and its conduction-band bottom 0.06 eV above r²SCAN's, whose gap is 2.81 eV with the supercell's settings. These values leave out spin–orbit coupling, which narrows the ground state's gap by 0.04 eV. Unless it is said below, a deep level stays put while those edges move, so its depth changes by that edge's shift.", "Only the nearest neighbours are listed, so longer bonds may be left out.", "The remaining notes are on the crystal's structure and ground state.", "The gap in r²SCAN is typically 20 to 30% too narrow, by our tests."], "caution": "Some of these results are doubtful; see the notes after them.", "values": {"stable_charges": null, "transition_levels": null, "formation_energy_with_fermi_level_at_valence_band_top_eV": null, "formation_energy_with_fermi_level_in_mid_gap_eV": null}, "structure": {"cell": {"a": 4.161, "c": 13.18}, "sites": [["Sr", "4e", 0, 0, 0.3534], ["Te", "2a", 0, 0, 0], ["F", "4d", 0, 0.5, 0.25]], "relaxed_in": "r²SCAN", "starting_structure": "a calculated one, made by putting other elements into a structure from the Materials Project or the Crystallography Open Database and relaxing it with the learned potential PET-OMat"}, "ground_state": {"method": "r²SCAN", "program": "our DFT code", "energy_above_hull_meV_per_atom": 16, "magnetic_order": "none"}, "notes_on_the_results": {"notes": ["The defect's levels aren't settled, since at a charge of +1 a run didn't finish or didn't settle.", "The study goes on without counting those runs of the defect, so none of the numbers below is settled. That leaves no calculated state at a charge of +1, though one there may be stable. It may lie far lower, so any formation energy below may be far too high, and any charge beyond those that were calculated is a guess. As the Fermi level rises through the gap, the defect's charge goes from 0 to −1. (0/−1) lies 0.53 eV above the valence-band top and 2.59 eV below the conduction-band bottom: its hole traps itself on a pair of Te that were 4.13 Å apart, though it is at the point of spreading. That comes from the closed shell's own orbital, counted from the band edge, which avoids the self-interaction that spreads such a carrier. This level moves with that edge, so HSE06's shift is no part of its depth.", "At a charge of −1, it has 4 F at 2.03 Å, where Sr had 4 F at 2.49 Å and 4 Te at 3.52 Å (of which 4 Te are now 4.24 Å away), and lies 1.0 Å off the site. At a charge of 0 the defect has the trapped hole. It is shared by two Te, which close from 4.13 to 3.65 Å and hold 38% and 32% of its orbital.", "Formation energy, not settled: −0.30 eV with the Fermi level in mid-gap (0.73 eV at the valence-band top and −1.86 eV at the conduction-band bottom), under the conditions of growth that favour the defect most, with chemical potentials, counted from the elements at 0 K, of −2.02 eV for Li and −4.08 eV for Sr, in equilibrium with elemental Te, solid SrF₂ from the Materials Project, solid SrTe from the Materials Project and solid LiF from the Materials Project. Where the energy is below zero, the defect would form until it had moved the Fermi level. These energies put the crystal 16 meV per atom above its competing phases of other formulas, which is within the functional's error, so it is taken as level with them, which narrows the chemical potentials' range or fixes them.", "At a charge of 0 the defect can capture an electron from the conduction-band bottom, which frees 2.59 eV. Its luminescence isn't settled, since its levels aren't, so these numbers are only for information. The atoms then move, by 6.0 amu^½ Å in mass-weighted distance, and give 0.78 eV to phonons, so the emission peaks at 1.81 eV. Of that relaxation, 0.26 eV is the correction for the cell's size, mostly for the ions' polarisation beyond it. The motion and its forces are only those within the cell. By the forces that set off that motion, the phonons' mean energy is 16 meV, and so the Huang–Rhys factor is 49. That makes the band 0.26 eV wide at half its height in the cold, and 0.48 eV at 300 K. The two states' parabolas cross 1.0 eV up, which is the classical barrier to capture without light. Any error in HSE06's gap passes into these energies.", "At a charge of +1 at least one starting structure didn't settle, or rearranged the whole cell, and is left out."]}, "run_times": {"this_property": ["Our DFT code, r²SCAN single point (5 atoms, 72 k-points): 5 s on 4 vCPUs (Intel Xeon).", "Our DFT code, HSE06 single point (5 atoms, 72 k-points): 7 s on 16 vCPUs (AMD EPYC).", "Our DFT code, r²SCAN single point with band energies (5 atoms, 147 k-points, bands at 4 k-points): 6 s on 4 vCPUs (Intel Xeon).", "Our DFT code, r²SCAN DFPT Γ-point phonons, permittivity and Born charges with their ground state (5 atoms, 72 k-points, 243-point k-mesh for the density and further k-points of its own for the field's response): 68 s on 4 vCPUs (Intel Xeon).", "pydefect, finite-size charge corrections, 8 runs: 2 to 3 s each on 4 vCPUs (AMD EPYC), summing to 19 s.", "Its runs, timed or not, include those on the perfect crystal, and any on an element, but not those behind its hull of competing phases."]}}